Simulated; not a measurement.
{"formula": "RbFe(SeO3)(SeO4)", "space_group": "R-3m", "property": "dielectric response", "method": {"name": "r²SCAN+U (U = 2.5 eV on Fe) finite displacements for the vibrations and the Born charges, by forces and Berry phases, and HSE06 perturbation theory for the electronic permittivity, at 0 K, in its magnetic order and averaged over that order's domains", "program": "dft", "known_error": "In our tests of this method on magnetic insulators in which HSE06 gave a value, most of them with a U, the electronic permittivity was typically 5% from the measured one (12 crystals, whose mean errors reached 10%), and the static one typically 7% (15, many measured at room temperature, whose mean errors reached 21%)."}, "notes": ["Perturbation theory here doesn't take r²SCAN with spin, so the electronic permittivity is HSE06's, on the same structure.", "The indices and the reflectance, at normal incidence, hold well below the gap and above the vibrations, and the polarisability is by Clausius and Mossotti's relation. A single permittivity is a mean over directions, and the single index and the reflectance follow from the mean electronic permittivity. The principal indices are listed lowest first, and the birefringence is their spread.", "Tensors have x along a and y in the plane of a and b, and a Born tensor is that of the atom at its site's listed position, with a row for each direction of the field. An element's sites are numbered in the structure's order.", "The listed frequencies are harmonic, at Γ and transverse, with each degenerate set given once, and a negative one is imaginary. Stability away from Γ wasn't calculated.", "The remaining notes are on the crystal's structure and ground state.", "In our tests on oxides, the gap in r²SCAN with a U missed measured ones by 0.5 eV on average, and was about as often too wide as too narrow.", "r²SCAN+U can choose the wrong magnetic order, or give one to a crystal that really has none."], "caution": "The crystal's structure or ground state is in some doubt; see the notes after the results.", "structure": {"cell": {"a": 5.447, "c": 40.867}, "sites": [["Rb", "3a", 0, 0, 0], ["Rb", "3b", 0, 0, 0.5], ["Fe", "6c", 0, 0, 0.0981], ["Se", "6c", 0, 0, 0.2289], ["Se", "6c", 0, 0, 0.385], ["O", "6c", 0, 0, 0.3455], ["O", "18h", 0.1594, 0.8406, 0.791], ["O", "18h", 0.1646, 0.8354, 0.6012]], "relaxed_in": "r²SCAN+U (U = 2.5 eV on Fe)", "starting_structure": "a measured one from the Crystallography Open Database"}, "values": {"static_permittivity": null, "electronic_permittivity": 3.1, "ionic_permittivity": null, "refractive_index": 1.76, "principal_refractive_indices": [1.6, 1.834, 1.834], "birefringence": 0.234, "reflectance_below_the_gap": 0.076, "electronic_polarisability_Å3_per_formula_unit": 17.2, "static_permittivity_tensor": null, "electronic_permittivity_tensor": [[3.36, 0, 0], [0, 3.36, 0], [0, 0, 2.56]], "born_charges_e": [{"site": "Rb1", "mean": 1.24, "tensor": [[1.2, 0, 0], [0, 1.2, 0], [0, 0, 1.32]]}, {"site": "Rb2", "mean": 1.31, "tensor": [[1.21, 0, 0], [0, 1.21, 0], [0, 0, 1.5]]}, {"site": "Fe", "mean": 4.13, "tensor": [[4.9, 0, 0], [0, 4.9, 0], [0, 0, 2.6]]}, {"site": "Se1", "mean": 3.02, "tensor": [[3.94, 0, 0], [0, 3.94, 0], [0, 0, 1.18]]}, {"site": "Se2", "mean": 3.81, "tensor": [[4.15, 0, 0], [0, 4.15, 0], [0, 0, 3.14]]}, {"site": "O1", "mean": -1.26, "tensor": [[-1.07, 0, 0], [0, -1.07, 0], [0, 0, -1.66]]}, {"site": "O2", "mean": -1.85, "tensor": [[-2.93, 1.11, -0.33], [1.11, -1.65, 0.19], [0.16, -0.09, -0.98]]}, {"site": "O3", "mean": -1.81, "tensor": [[-2.56, 0.81, 0.9], [0.81, -1.62, -0.52], [0.55, -0.32, -1.24]]}], "infrared_active_frequencies_cm-1": [42, 59, 71, 76, 97, 125, 167, 214, 243, 272, 319, 376, 388, 449, 570, 674, 816, 834, 888, 949], "permittivity_that_each_adds": null, "other_optical_frequencies_cm-1": [-81, -81, 34, 45, 59, 140, 140, 146, 165, 216, 249, 273, 320, 391, 395, 453, 595, 678, 816, 834, 893, 972], "highest_polar_longitudinal_frequency_cm-1": 974}, "ground_state": {"method": "r²SCAN+U", "program": "dft", "energy_above_hull_meV_per_atom": 0, "magnetic_order": "antiferromagnetic"}, "notes_on_the_results": {"notes": ["The static permittivity is too unsure to count as a result. A vibration at Γ is imaginary, at 81i cm⁻¹, so in r²SCAN+U the crystal would distort, unless zero-point motion or heat holds it. The ions' response holds only at a minimum. Moving the atoms along the vibration at 81i cm⁻¹ would lower the space group to R-3. As calculated, the static permittivity would be 14.1 in the plane of a and b and 5.36 along c, with a mean of 11.2.", "The lowest optical vibration's kinetic energy is 100% O, and the highest one's 77% O and 23% Se.", "By site, the lowest vibration's kinetic energy is 69% O3 and 31% O2.", "The structure's symmetry forbids piezoelectricity.", "For comparison, the crystal was relaxed again and calculated wholly in PBEsol, with a U of 3.5 eV on Fe. Its volume there is 0.9% larger. Its gap on the k-mesh is then 2.00 eV. That gives a mean electronic permittivity of 3.65 and no firm static one, with the lowest vibration at 103i cm⁻¹. That relaxation, and any run in PBEsol with phonons or Berry phases, count in this record's times, but not in its values.", "The remaining notes are on the crystal's structure and ground state.", "A non-collinear magnetic order, of which none was calculated, is likely to be lower."]}, "run_times": {"this_property": ["r²SCAN+U finite-difference Γ-point phonons with their ground state (44 atoms, 25 k-points, spin-polarised): 16 min on 16 vCPUs (AMD EPYC).", "r²SCAN+U single point with Berry-phase polarisation, 41 runs (44 atoms, 108 k-points, spin-polarised): 42 s to 3.8 min each on 16 vCPUs, summing to 1.8 h.", "HSE06 single point (44 atoms, 10 k-points, spin-polarised): 82 s on 16 vCPUs (AMD EPYC).", "HSE06 DFPT permittivity and Born charges with their ground state (44 atoms, 10 k-points, further k-points of its own for the field's response, spin-polarised): 15 min on 32 vCPUs (AMD EPYC).", "PBEsol+U single point, 2 runs (44 atoms, spin-polarised): 12 s (15 k-points) and 15 s (60 k-points) on 16 vCPUs (AMD EPYC).", "PBEsol+U relaxation (44 atoms, 15 k-points, spin-polarised, 7 steps): 24 s on 16 vCPUs (AMD EPYC).", "PBEsol+U single point with band energies, 2 runs (44 atoms, 60 k-points, spin-polarised): 24 s (bands at 10 k-points) and 46 s (bands at 43 k-points) on 16 vCPUs (AMD EPYC).", "PBEsol+U DFPT Γ-point phonons, permittivity and Born charges with their ground state (44 atoms, 25 k-points, further k-points of its own for the field's response, spin-polarised): 5.9 min on 16 vCPUs (AMD EPYC).", "Together these used 44 vCPU-hours."]}}